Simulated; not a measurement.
{"formula": "RbIn3Cr2O8(OH)6", "space_group": "R-3m", "property": "band gap under pressure", "method": {"name": "r²SCAN, from cells of slightly less and more volume with the shape and atoms relaxed, at 0 K", "program": "dft", "known_error": "In our tests of r²SCAN on nine mostly stiff crystals without moments, the gap's dE/d ln V was on average 1.0 eV from the measured one and its dE/dP 7 meV per GPa, though a soft crystal's error per GPa can be many times that."}, "notes": ["The remaining notes are on the crystal's structure and ground state.", "In a chromate or an alkali metal's vanadate, the gap in r²SCAN can be too wide, as four were by 15 to 23% in our tests."], "values": {"gap_slope_with_pressure_meV_per_GPa": -38.5, "gap_slope_with_log_volume_eV": 1.35, "least_direct_gap_slope_with_log_volume_eV": 1.36, "hydrostatic_bulk_modulus_GPa": 35.1}, "structure": {"cell": {"a": 7.836, "c": 18.055}, "sites": [["Rb", "3a", 0, 0, 0], ["In", "9d", 0.5, 0, 0.5], ["Cr", "6c", 0, 0, 0.3142], ["O", "6c", 0, 0, 0.4041], ["O", "18h", 0.1137, 0.8863, 0.7181], ["O", "18h", 0.128, 0.872, 0.1349], ["H", "18h", 0.1385, 0.8615, 0.5512]], "relaxed_in": "r²SCAN", "starting_structure": "a calculated one from the Materials Cloud three-dimensional crystals database, as copied in the data set Massive Atomic Diversity"}, "ground_state": {"method": "r²SCAN", "program": "dft", "energy_above_hull_meV_per_atom": 1, "band_gap_eV": 2.97, "magnetic_order": "none"}, "notes_on_the_results": {"notes": ["With 2% less and more volume (steps of 0.02 in ln V), and the shape and atoms relaxed, the pressure changes by +0.76 and −0.64 GPa, which is a bulk modulus of 35.1 GPa. Each 1% of volume changes a by 0.18% and c by 0.63%.", "The r²SCAN gap changes by −27 meV when squeezed and by +27 meV when stretched, so dE/d ln V is 1.35 eV and dE/dP is −38.5 meV per GPa.", "The gap stays direct, so the least direct gap has nearly the same slope."]}, "run_times": {"this_property": ["r²SCAN relaxation in a fixed cell, 5 runs (26 atoms, 5×5×5 k-mesh): from 12 s (2 steps) to 26 s (6 steps) on 16 vCPUs (AMD EPYC), summing to 80 s.", "r²SCAN single point with band energies, 3 runs (26 atoms, 3×3×3 k-mesh, bands at 14 k-points): 11 to 12 s each on 4 vCPUs (AMD EPYC), summing to 35 s.", "Together these used 24 vCPU-minutes."]}}